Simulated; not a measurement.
{"defect": "interstitial O", "place": "1.1 Å into the Ge from interface 1, the upper (001) face of Ge under HfO₂", "stack": "HfO₂ on Ge(001)", "series": ["interstitial O in a stack of HfO₂ on Ge(001), by its depth at interface 1, the upper (001) face of Ge under HfO₂"], "model": "The clean cell has 215 atoms and is 11.4 × 11.4 Å in the plane. It repeats 15 Å of Ge and 13 Å of amorphous HfO₂, with no vacuum. The cell is a periodic stack of 15 Å of Ge(001), at its own r²SCAN lattice in the plane, and 13 Å of amorphous HfO₂, of about 10.0 g/cm³. The channel's two faces have 24 Ge–O and 4 Ge–H bonds, and 2 Ge–Ge between their own atoms. The film has just enough oxygen to close every shell. The learned potentials NEP89 and PET-MAD melted the film and cooled it over about 160 ps, with restraints that kept the faces' chosen bonds, the layers and a small dipole, and kept it from crystallising. It was chosen from several such quenches for a clean gap and a weak field in the channel, in r²SCAN. r²SCAN made and undid 12 defects in it, to let it settle, and relaxed its atoms and its period. A real interface has many local structures, and this is only one model.", "method": "Plane-wave PAW DFT in our DFT code, with waves that fade out about a cutoff of 510 eV and end at 561, the one k-point (¼, ¼, ¼) and 0.01 eV of Gaussian smearing. The meta-GGA r²SCAN and the screened hybrid HSE06 each relaxed all the atoms, at a fixed lattice. The learned potential PET-MAD, which knows no charge, relaxed 78 starts near this site and proposed 23 forms. Rough neutral single points, and then the relaxed states' orbitals, suggested which charges could be stable with the Fermi level between about -1.6 and 2.5 eV on HSE06's scale below. No charge past ±4 was tried, nor past ±2 in a cell that differs from the clean one only by an O atom or an added H. r²SCAN relaxed the likeliest forms, and some that were built by rule, with the charge +2, +1, 0, −1 or −2. In each charge that it held, it also relaxed any new form among the lowest two that another learned potential found from those forms and 32 or more distortions. That search had two rounds, whose starts and forms are counted together, repeats included. The second had more and other distortions, and handed up to twice as many forms to r²SCAN. In the end each charge's Gaussian was moved across the layers from the defect's centre, by its fitted dipole over that charge and by 4 Å at most. The dipole was fitted again there, and that correction is the one used unless it gave a lower energy. The forms were then ranked again. HSE06 relaxed the lowest of them and further starts, with the charge +2, +1, 0, −1 or −2. Each charge's lowest state was then solved again, in every functional, with a free spin and a search for lower electronic states. A charge counts only if it stays at the defect. Its periodic images are removed by this study's own solution of Komsa and Pasquarello's model, with a Gaussian charge and a fitted dipole between layers of calculated permittivity, lined up at the far atoms. As a check, HSE06 relaxed each state again in a cell of twice the area, without that search. A layer's band edges are calculated apart, in the same functional on a k-mesh, and lined up by the potential at its inner atoms. They are the bulk material's, and lack a thin layer's confinement, though a monolayer's are those of the lone sheet. A crystal's have r²SCAN's shift from spin–orbit coupling, which nothing else has, and a glass's lie in the tails of its bands. No energy has vibrations or temperature.", "known_errors": "Against 10 measured levels of dangling bonds at Si and SiC under SiO₂, HSE06 was 0.58 eV off on average (28% of the gap). That failed our check, as it did no better between like cases than predicting no change. On Si its +1/0 levels were on average 0.31 eV too low (28%), and its 0/−1 levels 0.13 eV too high (12%). On SiC those of a C adatom over a second-layer C, which may not be the measured centre, were 2.01 eV too high (62%). Against 46 measured levels of main-group defects in bulk crystals, placed in the middle of such stacks' channels, HSE06 gave a value for 43, and was 0.13 eV off on average (7% of the gap). That missed our marks, but beat predicting no change between like cases. Against 24 measured levels of transition metals placed likewise, HSE06 was 0.18 eV off on average (13% of the gap). That passed our check. Against 9 measured levels in insulators, which are less surely assigned, HSE06 gave a value for 7, and was 0.54 eV off on average (8% of the insulator's calculated gap), mostly too low. That missed our marks, but beat predicting no change between like cases. Against 36 measured valence offsets at insulators, HSE06 was 0.73 eV off on average (36% of their size), mostly too low. That missed our marks, but beat predicting no change between like cases. HSE06's isotropic hyperfine couplings were a median of 22% from 9 measured ones. That missed our marks, but beat predicting no change between like cases. This stack's HSE06 barrier for holes from Ge into amorphous HfO₂, as a mean over its interfaces, is 0.86 eV (32%) under the median of 6 laboratories' measurements, which span 0.6 eV. A 4×4 k-mesh moved r²SCAN's formation energies of seven defects by up to 0.03 eV (about 1%) in a stack on Si that is 12 Å wide, and a Si vacancy's by 0.18 eV (about 5%) in one of 11 Å. The search for forms had one round unless the method says two, and it can miss a lower one, above all in a glass. After one round, a harder search put some charge over 0.1 eV lower in r²SCAN in 18 of 70 random defects, by 0.55 eV on average (19% of those formation energies) and up to 1.3. After two, a third round did so in 8 of 50 others, by 0.47 eV on average (23% of those formation energies) and up to 1.0. A state with fewer than two unpaired electrons had our DFT code's light search for lower electronic states, and its standard one lowered none of 180 such states. In 139 defects, VASP's r²SCAN levels on the same structures differed by 0.02 eV on average (0.8% of the first layer's HSE06 gap).", "notes": ["In HSE06 these atoms have left their sites in the clean stack, by up to 2.0 Å: in charge +2 and +1, O136. The energies and levels of such a charge include that rearrangement.", "In charge +2, +1, 0 and −2 the atoms ended in different forms in HSE06 and r²SCAN, so part of their difference is one of structure.", "In HSE06's charge +2 and +1 the stack has rebonded well beyond the defect, and an atom over 5 Å away has moved by over 1 Å. Its energy and levels include that rearrangement.", "In HSE06's charge +2 and +1 the added atom has pushed one of the stack's own over 2 Å away. The place given is the added atom's, and the trap may lie several Å from it.", "In HSE06's charge +2 and +1 the atoms that have moved or rebonded reach nearly or right across the cell, so that form may need its own periodic images. A cell of twice the area gave no check of it.", "In HSE06 the far atoms' potential fits the model of charge +1 poorly, so its correction is less sure.", "At a level outside the gap of Ge, one of the two charges would in time give its carrier to those bands. It stays at the defect here, since this thin cell's gap is wider or its own atoms hold it.", "In the cell of twice the area, the stack rearranged far from the defect in charge 0 and −2, so that gives no check."], "conventions": "Edges, levels and orbitals count from each functional's own valence edge of Ge, where that layer comes nearest to the defect. A formation energy has the Fermi level there, and exchanges atoms with O₂ molecules. Atoms keep their numbers in the clean stack. The near atoms' places count from the defect's centre, with z across the layers. Each is at its periodic image nearest that, so a bond may cross the cell's edge. An IAO charge is an atom's charge in our DFT code's intrinsic atomic orbitals. A distortion includes any shift of whole layers against each other, which so small a cell can exaggerate.", "band_edges_eV": {"HSE06": {"Ge": {"valence": 0.0, "conduction": 0.67}, "amorphous HfO₂": {"valence": -1.87, "conduction": 3.68}}, "HISS": {"Ge": {"valence": 0.0, "conduction": 0.93}, "amorphous HfO₂": {"valence": -2.19, "conduction": 4.17}}, "TASK": {"Ge": {"valence": 0.0, "conduction": 0.73}, "amorphous HfO₂": {"valence": -1.45, "conduction": 3.87}}, "r²SCAN": {"Ge": {"valence": 0.0}, "amorphous HfO₂": {"valence": -1.34, "conduction": 3.11}}, "G₀W₀ from HSE06, in the bulk crystal, on HSE06's scale, with no like correction to the defect's levels": {"known_error": "G₀W₀'s edges aren't shown to be better than the hybrids'.", "Ge": {"valence": -0.51, "conduction": 0.27}}}, "lowest held charges as the Fermi level rises through the gap of Ge": {"HSE06": ["+2", "+1"], "HISS": ["+2", "+1"], "TASK": ["+1", "−2"]}, "charge_transition_levels": [{"charges": "+2/+1", "against Ge": {"in the gap": ["HSE06", "HISS"], "under the valence edge": ["TASK", "r²SCAN"]}, "in_HSE06": {"both_charges_can_be_the_lowest": true, "mass_weighted_distortion_angstrom_root_u": 5.9, "that without the shift of the whole Ge against the rest": 5.2, "note": "The two charges differ in their bonds, so the distortion and any relaxation energy include that rebonding, which may have a barrier.", "from the edges of Ge, eV": {"under_conduction": 0.46}, "from the edges of amorphous HfO₂, eV": {"over_valence": 2.08, "under_conduction": 3.48}, "at the fixed atoms of charge +2": {"vertical_level_eV": 0.5, "relaxation_energy_eV": 0.29}, "at the fixed atoms of charge +1": {"relaxation_energy_eV": 0.46}}}, {"charges": "+1/0", "against Ge": {"over the conduction edge": ["HSE06", "HISS", "TASK", "r²SCAN"]}, "in_HSE06": {"both_charges_can_be_the_lowest": false, "note": "The two charges differ in their bonds, so the distortion and any relaxation energy include that rebonding, which may have a barrier.", "from the edges of Ge, eV": {"under_conduction": -0.35}, "from the edges of amorphous HfO₂, eV": {"over_valence": 2.89, "under_conduction": 2.66}}}, {"charges": "+1/−2", "eV": {"HSE06": 0.89, "r²SCAN": 0.51}, "against Ge": {"over the conduction edge": ["HSE06", "HISS", "r²SCAN"], "in the gap": ["TASK"]}, "in_HSE06": {"both_charges_can_be_the_lowest": true, "note": "The two charges differ in their bonds, so the distortion and any relaxation energy include that rebonding, which may have a barrier.", "from the edges of Ge, eV": {"over_valence": 0.89, "under_conduction": -0.22}, "from the edges of amorphous HfO₂, eV": {"over_valence": 2.76, "under_conduction": 2.79}}}, {"charges": "0/−2", "eV": {"HISS": 0.99, "TASK": 0.34, "r²SCAN": 0.58}, "against Ge": {"over the conduction edge": ["HSE06", "HISS", "r²SCAN"], "in the gap": ["TASK"]}, "in_HSE06": {"both_charges_can_be_the_lowest": false, "note": "The two charges differ in their bonds, so the distortion and any relaxation energy include that rebonding, which may have a barrier.", "from the edges of Ge, eV": {"under_conduction": -0.15}, "from the edges of amorphous HfO₂, eV": {"over_valence": 2.69, "under_conduction": 2.86}}}], "charge_states": [{"charge": "+2", "formation_energy_eV": {"HISS": -3.94, "r²SCAN": -2.68}, "in_HSE06": {"net_spin_moment_mu_B": 0, "atoms": [{"atom": "O216", "bonds_angstrom": {"Ge88": 1.868, "Ge80": 1.974, "Ge79": 2.047}, "bond_angles_degrees": [111.0, 114.9, 125.1], "iao_charge": -0.72}, {"atom": "Ge79", "bonds_angstrom": {"O216": 2.047, "Ge71": 2.481, "Ge70": 2.497, "Ge85": 2.505}, "bond_angles_degrees": [97.6, 102.1, 107.7, 113.9, 116.8, 119.6], "iao_charge": 0.36, "iao_charge_in_the_clean_stack": -0.1}, {"atom": "Ge88", "bonds_angstrom": {"O120": 1.783, "O136": 1.806, "O99": 1.813, "O216": 1.868, "O91": 1.959}, "iao_charge": 1.5, "iao_charge_in_the_clean_stack": 0.88}, {"atom": "Ge80", "bonds_angstrom": {"O216": 1.974, "Ge67": 2.453, "Ge72": 2.472, "Ge83": 2.507}, "bond_angles_degrees": [96.1, 103.4, 110.8, 110.9, 117.7, 118.1], "iao_charge": 0.39, "iao_charge_in_the_clean_stack": -0.01}, {"atom": "O90", "bonds_angstrom": {"Ge85": 1.806, "Ge84": 1.826}, "bond_angles_degrees": [133.7], "iao_charge": -0.81}, {"atom": "Hf188", "bonds_angstrom": {"O200": 1.936, "O210": 2.02, "O172": 2.035, "O186": 2.117, "O196": 2.121, "O116": 2.55}, "iao_charge": 1.56, "iao_charge_in_the_clean_stack": 1.58}, {"atom": "O95", "bonds_angstrom": {"Ge84": 1.747, "Hf203": 1.995}, "bond_angles_degrees": [135.0], "iao_charge_in_the_clean_stack": -0.78}, {"atom": "O111", "bonds_angstrom": {"Hf129": 1.953, "Hf142": 2.037}, "bond_angles_degrees": [158.2], "iao_charge": -0.75}], "new_bonds_angstrom": {"Ge79–O216": 2.05, "Ge80–O216": 1.97, "Ge88–O120": 1.78, "Ge88–O136": 1.81, "Ge88–O216": 1.87, "O115–Hf177": 2.27, "O116–Hf188": 2.55, "Hf119–O148": 2.11, "Hf119–O164": 2.6, "Hf123–O178": 2.33, "Hf128–O192": 2.27, "Hf131–O198": 2.21, "O136–Hf145": 2.24, "O150–Hf197": 2.34, "Hf152–O181": 2.08, "Hf166–O170": 2.37, "Hf166–O173": 2.28, "Hf203–O210": 2.2}, "broken_bonds_angstrom": {"Ge79–Ge88": 3.23, "Ge80–Ge88": 3.24, "O90–Hf188": 3.11, "O95–Hf188": 3.82, "O111–Hf160": 3.16, "O115–Hf166": 3.01, "Hf119–O125": 3.22, "Hf119–O192": 3.47, "O120–Hf152": 3.29, "Hf128–O171": 3.24, "O136–Hf177": 3.16, "O136–Hf203": 4.53, "O140–Hf152": 3.67, "Hf145–O148": 3.13, "Hf153–O198": 3.21}, "largest_move_of_a_host_atom_angstrom": {"within 5 Å": 2.1}, "localised_orbitals": [{"eV": 0.52, "spin": "both", "filling": 0.0, "largest_shares": {"Ge79": 0.12, "Ge80": 0.09, "O216": 0.06, "Ge74": 0.05}}], "included_correction_for_periodic_images_eV": 0.17, "near_atoms_angstrom": {"O216": [-0.76, -0.12, 0.0], "Ge80": [0.4, -1.42, -0.94], "Ge88": [-1.28, -0.63, 1.72], "Ge79": [-2.2, 1.03, -0.89], "O136": [-0.07, 0.18, 2.79], "Ge67": [1.94, 0.01, -2.2], "O91": [-2.89], "O120": [-0.88, -2.23, 2.4], "O92": [1.74, 2.14, 2.14], "Ge70": [-0.84, 2.75, -2.07], "Ge83": [1.37, -3.3, 0.41], "O99": [-2.57, 0.24, 2.65], "Ge75": [3.39, 1.5, -0.87], "Ge81": [2.29, 2.99, 0.76], "Ge72": [-0.93, -2.84, -2.46], "H94": [1.81, -2.95, 1.83], "Ge64": [0.49, 1.38, -3.63], "O95": [3.85, -0.34, 1.82], "Ge71": [-3.8, -2.28], "Ge85": [-3.88, 2.23, 0.53], "Ge84": [4.86, 0.14], "O90": [-5.11, 1.09, 1.2], "Hf203": [4.17, -1.2, 3.59], "O172": [4.19, 2.41, 3.45], "O196": [-3.32, 2.04, 4.55], "O116": [3.92, 0.35, 4.87], "O210": [-5.24, -0.17, 3.65], "Hf188": [-5.4, 1.76, 4.23], "O186": [-5.05, 3.77, 3.68], "O200": [-5.45, 1.85, 6.16], "Hf142": [-3.55, -2.17, 11.27], "O111": [-4.81, -3.74, 10.96], "Hf129": [5.63, -5.17, 9.99]}}, "higher_forms_without_the_electronic_search": {"r²SCAN": [{"eV_higher": 1.38, "net_spin_moment_mu_B": 0, "new_bonds_angstrom": {"Ge80–O216": 1.8, "Ge88–O216": 1.74, "O103–Hf199": 2.56, "O115–Hf177": 2.29, "O136–Hf145": 2.31, "O136–O148": 1.5, "Hf166–O170": 2.34, "Hf166–O173": 2.4}, "broken_bonds_angstrom": {"Ge80–Ge88": 3.15, "O95–Hf188": 3.21, "O115–Hf166": 3.06, "Hf119–O190": 2.93, "O136–Hf203": 3.69, "O176–Hf199": 2.87}}]}}, {"charge": "+1", "formation_energy_eV": {"HSE06": -3.31, "HISS": -3.67, "r²SCAN": -2.79}, "in_HSE06": {"atoms": [{"atom": "O216", "bonds_angstrom": {"Ge88": 1.774, "Ge80": 1.801}, "bond_angles_degrees": [126.9]}, {"atom": "Ge79", "bonds_angstrom": {"Ge85": 2.424, "Ge71": 2.449, "Ge70": 2.467}, "bond_angles_degrees": [101.5, 111.3, 115.2], "iao_charge": 0.06, "iao_charge_in_the_clean_stack": -0.1}, {"atom": "Ge88", "bonds_angstrom": {"O216": 1.774, "O120": 1.792, "O136": 1.831, "O99": 1.841, "O91": 1.963}, "iao_charge": 1.52, "iao_charge_in_the_clean_stack": 0.88}, {"atom": "Ge80", "bonds_angstrom": {"O216": 1.801, "Ge83": 2.443, "Ge67": 2.451, "Ge72": 2.479}, "bond_angles_degrees": [98.2, 101.7, 107.6, 112.6, 114.4, 122.8], "iao_charge_in_the_clean_stack": -0.01}, {"atom": "O90", "bonds_angstrom": {"Ge85": 1.811, "Ge84": 1.824}, "bond_angles_degrees": [131.3], "iao_charge": -0.81}, {"atom": "Hf188", "bonds_angstrom": {"O200": 1.947, "O210": 2.021, "O172": 2.034, "O186": 2.119, "O196": 2.124, "O116": 2.521}, "iao_charge": 1.56, "iao_charge_in_the_clean_stack": 1.58}, {"atom": "O95", "bonds_angstrom": {"Ge84": 1.752, "Hf203": 1.99}, "bond_angles_degrees": [134.2], "iao_charge_in_the_clean_stack": -0.78}, {"atom": "O111", "bonds_angstrom": {"Hf129": 1.956, "Hf142": 2.038}, "bond_angles_degrees": [158.9], "iao_charge": -0.75}], "new_bonds_angstrom": {"Ge80–O216": 1.8, "Ge88–O120": 1.79, "Ge88–O136": 1.83, "Ge88–O216": 1.77, "O115–Hf177": 2.29, "O116–Hf188": 2.52, "Hf119–O148": 2.08, "Hf119–O164": 2.62, "Hf123–O178": 2.34, "Hf128–O192": 2.29, "Hf131–O198": 2.21, "O136–Hf145": 2.2, "O150–Hf197": 2.34, "Hf152–O181": 2.11, "Hf166–O170": 2.38, "Hf166–O173": 2.31, "Hf203–O210": 2.21}, "broken_bonds_angstrom": {"Ge79–Ge88": 3.43, "Ge80–Ge88": 3.2, "O90–Hf188": 2.99, "O95–Hf188": 3.77, "O111–Hf160": 3.14, "O115–Hf166": 2.98, "Hf119–O125": 3.22, "Hf119–O192": 3.46, "O120–Hf152": 3.25, "Hf128–O171": 3.22, "O136–Hf177": 3.08, "O136–Hf203": 4.5, "O140–Hf152": 3.68, "Hf145–O148": 3.17, "Hf153–O198": 3.21}, "largest_move_of_a_host_atom_angstrom": {"within 5 Å": 2.04, "beyond": 1.08}, "hirshfeld_spins": {"Ge79": 0.43}, "hyperfine_couplings_MHz": [{"atom": "Ge79", "isotope": "Ge-73", "isotropic": -213.1, "principal_values": [-257.8, -191.2, -190.3]}, {"atom": "O216", "isotope": "O-17", "isotropic": -90.1, "principal_values": [-100.1, -85.2, -84.9]}, {"atom": "Ge74", "isotope": "Ge-73", "isotropic": -30.1, "principal_values": [-34.4, -28.4, -27.4]}, {"atom": "Ge70", "isotope": "Ge-73", "isotropic": -8.2, "principal_values": [-12.3, -6.7, -5.6]}], "localised_orbitals": [{"eV": -0.22, "spin": "up", "share_on_the_near_atoms": 0.49, "largest_shares": {"O216": 0.05, "Ge85": 0.05, "Ge74": 0.05}}, {"eV": 0.75, "spin": "down", "filling": 0.0, "share_on_the_near_atoms": 0.45, "largest_shares": {"Ge79": 0.24, "Ge70": 0.04, "Ge85": 0.04, "O216": 0.04}}], "included_correction_for_periodic_images_eV": -0.03, "near_atoms_angstrom": {"O216": [-0.39, -0.34, 0.16], "Ge80": [0.52, -1.51, -0.86], "Ge88": [-1.18, -0.68, 1.72], "Ge79": [-2.39, 1.23, -0.87], "O136": [-0.03, 0.15, 2.87], "Ge67": [1.92, -0.02, -2.2], "O91": [-2.81, -1.26, 0.78], "O120": [-0.86, -2.27, 2.48], "O92": [1.73, 2.16, 2.14], "Ge70": [-0.93, 2.79, -2.09], "O99": [-2.51, 0.18, 2.66], "Ge83": [1.42, -3.39, 0.42], "Ge75": [3.37, 1.49, -0.88], "Ge81": [2.26, 2.99, 0.74], "Ge72": [-0.9, -2.81, -2.43], "Ge64": [0.45, 1.38, -3.59], "H94": [1.85, -3.05, 1.84], "O95": [3.85, -0.33, 1.82], "Ge71": [-3.84, -0.15, -2.28], "Ge85": [-4.01, 2.41, 0.49], "Ge84": [4.87, 0.21, 0.5], "O90": [-5.2, 1.26, 1.24], "Hf203": [4.19, -1.23, 3.57], "O172": [4.18, 2.4, 3.45], "O196": [-3.33, 2.01, 4.52], "O116": [3.96, 0.33, 4.85], "O210": [-5.21, -0.19, 3.59], "Hf188": [-5.4, 1.73, 4.19], "O186": [-5.06, 3.76, 3.68], "O200": [-5.45, 1.82, 6.13], "Hf142": [-3.54, -2.18, 11.27], "O111": [-4.8, -3.75, 10.94], "Hf129": [5.64, -5.18, 9.98]}}, "higher_forms_without_the_electronic_search": {"HSE06": [{"eV_higher": 0.49, "new_bonds_angstrom": {"Ge80–O216": 1.81, "Ge88–O120": 1.81, "Ge88–O136": 1.84, "Ge88–O216": 1.74, "O115–Hf177": 2.32, "O116–Hf188": 2.46, "Hf119–O148": 2.04, "Hf119–O164": 2.6, "Hf123–O178": 2.34, "Hf128–O192": 2.32, "Hf131–O198": 2.22, "O136–Hf145": 2.24, "O150–Hf197": 2.38, "Hf166–O170": 2.41, "Hf166–O173": 2.35, "Hf203–O210": 2.31}, "broken_bonds_angstrom": {"Ge79–Ge88": 3.42, "Ge80–Ge88": 3.15, "O95–Hf188": 3.55, "O111–Hf160": 3.09, "O115–Hf166": 2.88, "Hf119–O125": 3.24, "Hf119–O192": 3.37, "Hf128–O171": 3.16, "O136–Hf177": 2.87, "O136–Hf203": 4.37, "Hf145–O148": 3.1, "Hf153–O198": 3.2}}]}}, {"charge": "0", "formation_energy_eV": {"HSE06": -2.29, "HISS": -2.42, "r²SCAN": -2.42}, "in_HSE06": {"net_spin_moment_mu_B": 0, "atoms": [{"atom": "O216", "bonds_angstrom": {"Ge88": 1.732, "Ge80": 1.819}, "bond_angles_degrees": [127.1], "iao_charge": -0.83}, {"atom": "Ge73", "bonds_angstrom": {"Ge65": 2.484, "Ge68": 2.495, "Ge82": 2.543}, "bond_angles_degrees": [94.7, 100.2, 104.2], "iao_charge": -0.17, "iao_charge_in_the_clean_stack": -0.06}, {"atom": "Ge83", "bonds_angstrom": {"H94": 1.523, "O120": 1.82, "Ge80": 2.425, "Ge86": 2.47}, "bond_angles_degrees": [102.5, 105.6, 110.0, 110.5, 112.1, 115.2], "iao_charge_in_the_clean_stack": 0.07}, {"atom": "Ge80", "bonds_angstrom": {"O216": 1.819, "Ge83": 2.425, "Ge67": 2.449, "Ge72": 2.504}, "bond_angles_degrees": [86.2, 99.8, 99.9, 108.1, 119.2, 143.9], "iao_charge": 0.4, "iao_charge_in_the_clean_stack": -0.01}, {"atom": "Ge88", "bonds_angstrom": {"O216": 1.732, "O99": 1.751, "O91": 1.815, "Ge79": 2.353}, "bond_angles_degrees": [89.7, 108.1, 108.3, 109.0, 113.9, 124.9], "iao_charge": 1.23, "iao_charge_in_the_clean_stack": 0.88}, {"atom": "O98", "bonds_angstrom": {"Ge87": 1.79, "Hf152": 2.156, "Hf139": 2.24}, "bond_angles_degrees": [96.2, 98.6, 149.7], "iao_charge": -0.8}, {"atom": "Hf214", "bonds_angstrom": {"O181": 1.947, "O211": 2.099, "O130": 2.154, "O93": 2.17, "O117": 2.197, "O180": 2.35, "O193": 2.387}, "iao_charge": 1.56, "iao_charge_in_the_clean_stack": 1.59}, {"atom": "O116", "bonds_angstrom": {"Hf203": 2.007, "Hf134": 2.101, "Hf188": 2.217}, "bond_angles_degrees": [104.9, 105.0, 149.9], "iao_charge": -0.77}], "new_bonds_angstrom": {"Ge80–O216": 1.82, "Ge83–O120": 1.82, "Ge88–O216": 1.73, "O115–Hf177": 2.6, "O116–Hf188": 2.22}, "broken_bonds_angstrom": {"Ge73–Ge83": 3.09, "Ge80–Ge88": 3.18, "O98–Hf214": 3.05, "O116–Hf177": 3.08, "Hf119–O190": 3.16, "O120–Hf139": 2.92}, "largest_move_of_a_host_atom_angstrom": {"within 5 Å": 0.98, "beyond": 0.78}, "included_correction_for_periodic_images_eV": -0.09, "near_atoms_angstrom": {"O216": [0.0, 0.0, 0.0], "Ge88": [-1.62, 0.32, 0.53], "Ge80": [0.61, -1.52, -0.8], "O91": [-2.51, 0.64], "O99": [-1.77, 0.52, 2.26], "Ge67": [2.01, -0.04, -2.16], "Ge83": [0.62, -3.01, 1.12], "Ge79": [-2.7, 1.67, -1.08], "O120": [-0.44, -2.33, 2.44], "O92": [1.23, 2.43, 2.29], "Ge75": [3.29, 1.5, -0.7], "Ge81": [2.01, 3.02, 0.85], "Ge72": [-0.91, -2.79, -2.33], "Ge70": [-0.91, 2.93, -2.15], "Ge64": [0.47, 1.38, -3.52], "O136": [2.09, -0.46, 3.27], "H94": [1.98, -3.24, 1.76], "Hf152": [-2.95, -1.29, 2.78], "Ge87": [-3.47, -2.77, 0.22], "O98": [-3.29, -3.25, 1.93], "Ge73": [2.95, -4.04, -0.63], "Ge86": [-0.52, -5.13, 0.56], "Hf203": [3.85, -1.56, 3.44], "Ge68": [4.64, -2.98, -2.13], "Hf139": [-2.2, -4.39], "O181": [4.99, -2.89, 2.41], "Ge65": [1.95, 5.66, -2.19], "O193": [-3.74, -2.89, 4.31], "O116": [4.45, -0.18, 4.77], "Hf188": [-5.63, 1.22, 3.62], "Ge82": [4.28, 5.58, 0.67], "O130": [4.62, -2.89, 4.95], "O117": [-3.87, -5.51, 3.56], "O211": [3.95, -5.2, 4.14], "Hf214": [-5.62, -4.2, 3.65], "Hf134": [4.36, 0.63, 6.71], "O93": [5.25, -5.69, 2.14], "O180": [-5.29, -4.73, 5.91]}}, "higher_forms_without_the_electronic_search": {"r²SCAN": [{"eV_higher": 0.05, "net_spin_moment_mu_B": 0, "new_bonds_angstrom": {"Ge80–O216": 1.82, "Ge83–O120": 1.84, "Ge88–O216": 1.74}, "broken_bonds_angstrom": {"Ge73–Ge83": 3.17, "Ge80–Ge88": 3.19, "O98–Hf214": 2.87}}, {"eV_higher": 2.47, "net_spin_moment_mu_B": 0, "new_bonds_angstrom": {"Ge80–O216": 1.91, "O136–O216": 1.47}, "broken_bonds_angstrom": {"Ge72–Ge80": 3.01, "Hf119–O148": 3.48, "Hf119–O190": 2.91, "O136–Hf205": 2.95}}, {"eV_higher": 2.61, "net_spin_moment_mu_B": 0, "new_bonds_angstrom": {"O92–Hf122": 2.23, "O103–Hf199": 2.69, "O115–Hf177": 2.35, "O125–Hf202": 2.44, "Hf131–O198": 2.35, "O136–O216": 1.46, "Hf162–O178": 2.83, "Hf166–O173": 2.6, "Hf177–O216": 2.14}, "broken_bonds_angstrom": {"O93–Hf137": 3.1, "Hf119–O148": 3.08, "Hf122–O125": 2.91, "O136–Hf177": 2.95, "O150–Hf202": 3.14, "Hf153–O198": 3.06}}, {"eV_higher": 3.29, "net_spin_moment_mu_B": 0, "new_bonds_angstrom": {"O92–Hf122": 2.61, "O92–O216": 1.48, "Hf123–O178": 2.44, "O125–Hf202": 2.43, "Hf131–O198": 2.28, "Hf145–O216": 2.47, "Hf166–O173": 2.7, "Hf177–O216": 2.19}, "broken_bonds_angstrom": {"O92–Hf177": 2.85, "O93–Hf137": 3.4, "Hf119–O125": 3.06, "Hf119–O190": 3.03, "Hf128–O196": 3.01, "Hf153–O198": 2.96}}]}}, {"charge": "−2", "formation_energy_eV": {"HSE06": -0.65, "HISS": -0.45, "r²SCAN": -1.26}, "in_HSE06": {"net_spin_moment_mu_B": 0, "atoms": [{"atom": "O216", "bonds_angstrom": {"Ge81": 1.764, "Ge88": 1.813}, "bond_angles_degrees": [153.6], "iao_charge": -0.89}, {"atom": "Ge81", "bonds_angstrom": {"O92": 1.726, "O216": 1.764, "Ge75": 2.464, "Ge78": 2.47}, "bond_angles_degrees": [91.9, 92.5, 105.5, 108.2, 122.8, 124.5], "iao_charge": 0.96, "iao_charge_in_the_clean_stack": 0.92}, {"atom": "O89", "bonds_angstrom": {"Ge82": 1.75, "Hf137": 2.06}, "bond_angles_degrees": [123.5], "iao_charge": -0.84, "iao_charge_in_the_clean_stack": -0.81}, {"atom": "O93", "bonds_angstrom": {"Ge82": 1.724, "Hf214": 2.054}, "bond_angles_degrees": [136.4], "iao_charge_in_the_clean_stack": -0.8}, {"atom": "Hf137", "bonds_angstrom": {"O172": 2.012, "O89": 2.06, "O115": 2.066, "O211": 2.073, "O186": 2.115, "O167": 2.224}, "iao_charge": 1.55, "iao_charge_in_the_clean_stack": 1.56}, {"atom": "O102", "bonds_angstrom": {"Ge1": 1.795, "Ge2": 1.8}, "bond_angles_degrees": [135.4], "iao_charge_in_the_clean_stack": -0.81}, {"atom": "Hf162", "bonds_angstrom": {"O206": 2.011, "O213": 2.048, "O173": 2.052, "O103": 2.119, "O155": 2.159, "O178": 2.776}, "iao_charge": 1.6, "iao_charge_in_the_clean_stack": 1.59}, {"atom": "O111", "bonds_angstrom": {"Hf129": 1.996, "Hf142": 2.044}, "bond_angles_degrees": [156.7]}], "new_bonds_angstrom": {"Ge81–O216": 1.76, "Ge88–O216": 1.81, "O103–Hf199": 2.59, "Hf119–O148": 2.14, "Hf131–O198": 2.26, "Hf162–O178": 2.78, "Hf166–O173": 2.61}, "broken_bonds_angstrom": {"Ge81–O89": 3.16, "O93–Hf137": 3.47, "O102–Hf162": 2.87, "O111–Hf160": 3.14, "Hf119–O125": 2.97, "Hf119–O192": 3.11, "Hf153–O198": 2.98, "O176–Hf199": 3.01, "O180–Hf214": 2.84}, "largest_move_of_a_host_atom_angstrom": {"within 5 Å": 0.74}, "included_correction_for_periodic_images_eV": 0.19, "near_atoms_angstrom": {"Ge88": [0.18, 0.46], "O216": [0.33, 0.17], "Ge80": [0.27, -1.5, -0.74], "O99": [-1.44, 0.46, 2.22], "Ge67": [1.81, -0.06, -2.05], "Ge81": [1.53, 2.49, 0.67], "O91": [-2.71, -1.16, 0.65], "Ge79": [-2.54, 1.39, -0.99], "O136": [1.83, -0.47, 3.03], "Ge83": [1.27, -3.37, 0.42], "Ge75": [3.29, 1.45, -0.72], "O120": [-0.98, -2.42, 2.65], "Ge70": [2.9, -2.15], "O92": [1.51, 2.46, 2.39], "Ge64": [0.4, 1.39], "Ge72": [-1.03, -2.84, -2.34], "H94": [1.71, -3.09, 1.84], "Ge78": [0.45, 4.26], "O172": [4.01, 2.2, 3.65], "O89": [3.74, 4.48, 1.74], "O115": [2.37, 4.25, 4.64], "Hf137": [4.22, 4.2, 3.72], "O186": [-5.14, 3.57, 3.4], "Ge82": [4.6, 5.56, 0.68], "Hf214": [-5.4, -3.88, 3.29], "O93": [-5.51, -4.97, 1.56], "O211": [4.28, -5.09, 3.89], "O167": [4.7, 4.04, 5.89], "O173": [2.12, 4.89, 9.07], "O178": [0.08, 3.83, 10.66], "O213": [2.21, 2.62, 11.06], "Hf142": [-3.52, -2.15, 11.24], "O155": [3.5, -4.78, 10.57], "Hf162": [2.72, 4.6, 11.01], "O111": [-4.83, -3.7, 10.98], "Hf129": [5.59, -5.17, 10.0], "O206": [4.7, 4.29, 10.9], "O103": [1.49, 5.19, 12.63], "Ge2": [4.46, 2.89, -13.38], "O102": [3.27, 3.65, 13.66], "Ge1": [2.15, 5.28, -13.54]}}, "higher_forms_without_the_electronic_search": {"r²SCAN": [{"eV_higher": 0.42, "net_spin_moment_mu_B": 0, "new_bonds_angstrom": {"Ge80–O216": 1.76, "Ge81–Ge88": 2.51, "Ge88–O216": 1.75, "O103–Hf199": 2.55, "Hf131–O198": 2.28, "Hf162–O178": 2.69, "Hf166–O173": 2.53}, "broken_bonds_angstrom": {"Ge80–Ge88": 3.21, "Ge81–O89": 3.5, "Ge88–O91": 2.83, "O93–Hf137": 3.54, "O102–Hf162": 2.88, "O111–Hf160": 3.18, "Hf119–O125": 2.97, "Hf119–O192": 3.12, "Hf153–O198": 2.95, "O176–Hf199": 3.02, "O180–Hf214": 2.84}}, {"eV_higher": 0.76, "net_spin_moment_mu_B": 0, "new_bonds_angstrom": {"Ge78–O92": 1.77, "Ge81–Hf177": 3.0, "Ge81–O216": 1.82, "Ge88–O216": 1.79, "O103–Hf199": 2.54, "Hf131–O198": 2.3, "Hf162–O178": 2.71, "Hf166–O173": 2.56}, "broken_bonds_angstrom": {"Ge78–Ge81": 3.19, "Ge81–O89": 3.13, "O92–Hf177": 4.39, "O111–Hf160": 3.15, "Hf119–O192": 3.04, "Hf153–O198": 2.98, "O176–Hf199": 2.99, "O180–Hf214": 2.89}}]}}], "to_add_to_HSE06's_formation_energies_eV": {"with O from amorphous HfO₂ that is in equilibrium with the element Hf": 5.2}, "charges_tried_and_not_held": {"HSE06": {"−1": "a hole lay in the stack's own filled states, wholly or in part"}, "r²SCAN": {"−1": "a hole lay in the stack's own filled states, wholly or in part"}}, "agreement_of_the_functionals": {"formation_energies_of_one_sign": "4 of 4"}, "run_times": ["r²SCAN relaxation in our DFT code, 2 runs (215 to 216 atoms): 202 to 347 s each on 16 vCPUs (AMD EPYC, AMD EPYC 9755).", "search of the defect's forms with the learned potential PET-MAD, 2 runs (216 atoms): 267 to 418 s each on 16 vCPUs (AMD EPYC, Intel Xeon).", "r²SCAN single point with a search for lower states in our DFT code (215 atoms): 225 s on 32 vCPUs (AMD EPYC).", "r²SCAN rough single points on the proposed forms in our DFT code, 6 runs (216 atoms): 257 to 504 s each on 16 vCPUs (AMD EPYC 9755, Intel Xeon 6975P-C, Intel Xeon Platinum 8175M, Intel Xeon Platinum 8488C).", "r²SCAN relaxation in our DFT code, 21 runs (215 to 216 atoms): 14 to 21 s each on one H100.", "relaxations with a learned potential, and not DFT, 5 runs (216 atoms): 6 to 14 s each on one shared H100.", "r²SCAN single point with a search for lower states in our DFT code, 4 runs (216 atoms): 18 to 19 s each on one H100.", "HSE06 relaxation in our DFT code (215 atoms): 27 s on one H200.", "HSE06 single point with a search for lower states in our DFT code (215 atoms): 64 s on one H200.", "HSE06 relaxation in our DFT code, 15 runs (216 to 431 atoms): 23 to 172 s each on one H100.", "HSE06 single point with a search for lower states in our DFT code, 7 runs (216 atoms): 57 to 72 s each on one H100.", "HISS single point with a search for lower states in our DFT code, 4 runs (216 atoms): 76 to 88 s each on one H100.", "HISS single point with a search for lower states in our DFT code (215 atoms): 97 s on one H200.", "TASK single point with a search for lower states in our DFT code, 4 runs (216 atoms): 19 to 20 s each on one H100.", "TASK single point with a search for lower states in our DFT code (215 atoms): 187 s on 32 vCPUs (AMD EPYC)."]}